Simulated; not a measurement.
{"formula": "Ba2YTaO6", "space_group": "I4/m", "property": "point defect", "of": {"defect": "Ba vacancy"}, "method": {"name": "r²SCAN supercell at one k-point, searched from several starting structures in PBEsol, corrected for its size, and set against HSE06's band edges", "program": "VASP 6.6.1, with our DFT code for the band edges and the permittivity, and pydefect 0.10.1 for the correction", "known_error": "This sort of defect wasn't checked systematically, but donors' levels deeper than 0.1 eV were 0.4 eV from measured ones on average, and anion vacancies' 0.6 eV, and localised holes were up to 0.8 eV too deep; formation energies were 0.5 eV off for Schottky and Frenkel pairs, nearly all in halides, and a like calculation of neutral oxygen vacancies was 0.8 eV off."}, "notes": ["Charges from +2 to −2 were calculated, in a supercell of 60 atoms whose images lie 10.3 Å apart. There, at one mean-value k-point, away from Γ, VASP relaxed 33 defect structures with PBEsol, and then, with r²SCAN, the best at each charge that the defect held. A relaxation stops, often at its first step in the second functional, once it is predicted to gain under 4 meV more in the first or 8 meV in the second, and that gain is counted. One that runs out of steps may have up to 50 meV left. The size correction (after Kumagai and Oba) uses a static permittivity of 34 to 36 by axis.", "At a charge of 0 or above, the vacancy's holes can bond the anions around it in many ways. So further starting structures brought those anions together, or moved one towards the empty site. The most promising new structures, if any, were also relaxed in r²SCAN, and count where it finds them clearly lower. A still lower one isn't ruled out.", "In such a compound of Ta, HSE06's gap may be too wide as well as too narrow, and the levels' depths err with it. The edges' error also passes into the formation energies of charged states, and of those with a shallow or localised carrier.", "The remaining notes are on the crystal's structure and ground state.", "In a wide-gap oxide of Ti, V, Nb, Ta, Mo or W, the gap in r²SCAN is typically 0 to 15% below the measured edge of absorption, by our tests."], "caution": "Some of these results are doubtful; see the notes after them.", "values": {"host_band_gap_eV": 5.06, "stable_charges": [2, -1, -2], "further_charges_may_be_stable": true, "transition_levels": [{"charges": "+2/-1", "above_valence_band_eV": 0.42, "below_conduction_band_eV": 4.64}, {"charges": "-1/-2", "above_valence_band_eV": 0.91, "below_conduction_band_eV": 4.15, "kind": "hole localised at the defect"}], "formation_energy_with_fermi_level_at_valence_band_top_eV": {"+2": 3.02, "0": 3.94, "-1": 4.29, "-2": 5.2}, "formation_energy_with_fermi_level_in_mid_gap_eV": 0.14, "growth_for_these_energies": {"favours_the_defect": "most", "chemical_potentials_from_elements_at_0_K_eV": {"Ba": -5.6}, "in_equilibrium_with": ["O₂ gas at 1000 K and 1 bar", "solid YTaO₄ from the Materials Project"]}, "opposite_growth": {"chemical_potentials_from_elements_at_0_K_eV": {"Ba": -0.01}, "in_equilibrium_with": ["elemental Ta", "solid Ba₂O from our own calculations", "solid BaY₂O₄ from the Materials Project"], "adds_to_formation_energy_eV": 5.58}, "unpaired_electrons": {"+2": 0, "-1": 1, "-2": 0}, "capture_of_a_carrier": {"charge_before": -1, "captures": "electron", "zero_phonon_line_eV": 4.15, "relaxation_energy_eV": 1.23, "mean_phonon_energy_meV": 52, "huang_rhys_factor": 23.6, "classical_barrier_to_nonradiative_capture_eV": 1.74, "emission_peak_if_radiative_eV": 2.93, "emission_width_at_300_K_eV": 0.68}}, "structure": {"cell": {"a": 5.965, "c": 8.48}, "sites": [["Ba", "4d", 0, 0.5, 0.25], ["Y", "2a", 0, 0, 0], ["Ta", "2b", 0, 0, 0.5], ["O", "4e", 0, 0, 0.2645], ["O", "8h", 0.2394, 0.29, 0]], "relaxed_in": "r²SCAN", "starting_structure": "a calculated one from the Materials Project"}, "ground_state": {"method": "r²SCAN", "program": "our DFT code", "energy_above_hull_meV_per_atom": 0, "magnetic_order": "none"}, "notes_on_the_results": {"notes": ["Aligned by the mean electrostatic potential, HSE06's valence-band top lies 0.73 eV below r²SCAN's, and its conduction-band bottom 0.28 eV above r²SCAN's, whose gap is 4.05 eV with the supercell's settings. These values leave out spin–orbit coupling, which narrows the ground state's gap by 0.07 eV. Unless it is said below, a deep level stays put while those edges move, so its depth changes by that edge's shift.", "The level (+2/−1) is where those two charges cross, but the charge +1 may be stable between them, since its electron might trap itself in so polar a crystal, and no distortion that would trap it was calculated. Whatever that state's energy, the charges +2 and 0 cross 0.46 eV above the valence-band top and 4.60 eV below the conduction-band bottom. At the level (−1/−2) the hole is localised on a pair of O that were 2.77 Å apart. Its energy is taken from the orbital that it empties, in the distorted cell with that orbital filled, since r²SCAN would spread it out, and moves with the valence-band top from r²SCAN to HSE06.", "At a charge of −2, its 12 nearest O (at first 2.85 to 3.15 Å away) move about 0.15 Å outwards. At a charge of +2, its 12 nearest O (at first 2.85 to 3.15 Å away) move by up to 0.4 Å outwards and 0.6 Å inwards, and 4 atoms have between them formed 2 O–O bonds of 1.51 Å. At a charge of −1 the defect has the localised hole. It is shared by two O, which close from 2.77 to 2.40 Å and hold 54% and 30% of its orbital.", "At a charge of 0 it or the atoms near it can rearrange, but the best such structure that was found misses being stable by 0.08 eV where it comes nearest: its 12 nearest O (at first 2.85 to 3.15 Å away) move by up to 0.3 Å outwards and 0.5 Å inwards, and two O have formed a bond of 1.51 Å.", "At a charge of −1 the defect can capture an electron from the conduction-band bottom, which frees 4.15 eV. The atoms then move, by 3.5 amu^½ Å in mass-weighted distance, and give 1.23 eV to phonons, so the emission peaks at 2.93 eV. Of that relaxation, 0.34 eV is the correction for the cell's size, mostly for the ions' polarisation beyond it. The motion and its forces are only those within the cell. By the forces that set off that motion, the phonons' mean energy is 52 meV, and so the Huang–Rhys factor is 24. That makes the band 0.59 eV wide at half its height in the cold, and 0.68 eV at 300 K. The two states' parabolas cross 1.7 eV up, which is the classical barrier to capture without light. Any error in HSE06's gap passes into these energies. Stiff modes rule the phonons' mean energy, so the Huang–Rhys factor is a lower bound. In our tests in GaN, this method's emission peaks were 0.15 to 0.9 eV too low.", "These further numbers aren't settled. With a calculated band mass of 0.74 free-electron masses, a hydrogen-like model would bind the electron at a charge of +1 by roughly 0.032 eV.", "With the Fermi level at the valence-band top, Y on Ba's site and a distant vacancy of Y together cost 2.7 eV less, so there this vacancy may turn into such a pair. By this method a hole also traps itself in the perfect crystal, by 0.49 eV, so no more than the rest of its depth binds it to the defect.", "O₂ is taken as no richer than at 1000 K and 1 bar, and all else is at 0 K. With the Fermi level less than 2.46 eV below the conduction-band bottom its energy is below zero, so it would form until it had pushed the Fermi level back."]}, "run_times": {"this_property": ["Our DFT code, HSE06 single point with band energies (10 atoms, 4×4×4 k-mesh, bands at 2 k-points): 33 s on 16 vCPUs (Intel Xeon).", "Our DFT code, r²SCAN single point with band energies (10 atoms, 5×5×5 k-mesh, bands at 4 k-points): 14 s on 4 vCPUs (Intel Xeon).", "Our DFT code, r²SCAN DFPT Γ-point phonons, permittivity and Born charges with their ground state (10 atoms, 4×4×4 k-mesh, further k-points of its own for the field's response): 20 s on 16 vCPUs (AMD EPYC).", "pydefect, finite-size charge corrections, 31 runs: 2 to 4 s each on 4 vCPUs, summing to 80 s.", "Its runs, timed or not, include those on the perfect crystal, and any on an element, but not those behind its hull of competing phases."]}}